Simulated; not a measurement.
{"series": "Ions by the loss of I from SnMeₙI2, in the gas", "what_changes": "the number of Me ligands, n", "about": "These values are gathered from the members' own records, and the series may have further members that aren't given here. A pair of members is compared in the methods that have both. The methods disagree on it if two put it in opposite orders, each by more than any stated margin, and it's otherwise too close to tell if one is within that margin. Signs are counted likewise. A percentage is null where the mean size is within the margin. Agreement between methods doesn't show that they're right.", "quantities": [{"quantity": "the threshold at 0 K of dissociative attachment, with the electron on what is lost, in eV", "methods_and_checks": ["A threshold is the least energy that an electron has to bring for the parts at rest, with no barrier or resonance calculated, and a negative one means that the step gives out energy. Single points in PySCF, in a triple-zeta basis with diffuse functions (quadruple zeta for CCSD(T)), on ωB97X-D3(BJ) structures, with a shared spin–orbit shift and, unless the value is vertical, zero-point energy. A member may never have been made. Each ion has the lowest form that any start reached. Other isomers weren't searched for, and may lie lower. Thresholds of attachment aren't checked against measurements."], "members": [{"member": "e⁻ + SnI2 → SnI + I⁻", "ωB97M-V": -0.41, "PBE0-D3(BJ)": -0.28, "r²SCAN-D4": -0.34, "B2GP-PLYP-D3(BJ)": -0.21, "CCSD(T)": -0.38}, {"member": "e⁻ + SnMeI2 → SnMeI + I⁻", "ωB97M-V": -1.58, "PBE0-D3(BJ)": -1.41, "r²SCAN-D4": -1.39, "B2GP-PLYP-D3(BJ)": -1.47, "CCSD(T)": -1.6}, {"member": "e⁻ + SnMe2I2 → SnMe2I + I⁻", "ωB97M-V": -0.19, "PBE0-D3(BJ)": -0.15, "r²SCAN-D4": -0.26, "B2GP-PLYP-D3(BJ)": -0.06, "CCSD(T)": -0.15}], "agreement": {"margin": 0.05, "all methods": {"on_each_member's_sign": {"agree": 3, "disagree": 0}, "on_each_pair's_order": {"agree": 3, "disagree": 0}}, "PBE0-D3(BJ) against ωB97M-V": {"on_each_member's_sign": {"agree": 3, "disagree": 0}, "on_each_pair's_order": {"agree": 3, "disagree": 0}, "mean_difference": 0.113, "mean_absolute_difference_as_percent_of_the_mean_size": 15.6, "mean_absolute_difference_in_changes_between_members_as_percent_of_their_mean_size": 9.4}, "r²SCAN-D4 against ωB97M-V": {"on_each_member's_sign": {"agree": 3, "disagree": 0}, "on_each_pair's_order": {"agree": 3, "disagree": 0}, "mean_difference": 0.0633, "mean_absolute_difference_as_percent_of_the_mean_size": 15.1, "mean_absolute_difference_in_changes_between_members_as_percent_of_their_mean_size": 18.7}, "B2GP-PLYP-D3(BJ) against ωB97M-V": {"on_each_member's_sign": {"agree": 3, "disagree": 0}, "on_each_pair's_order": {"agree": 3, "disagree": 0}, "mean_difference": 0.147, "mean_absolute_difference_as_percent_of_the_mean_size": 20.2, "mean_absolute_difference_in_changes_between_members_as_percent_of_their_mean_size": 6.5}, "CCSD(T) against ωB97M-V": {"on_each_member's_sign": {"agree": 3, "disagree": 0}, "on_each_pair's_order": {"agree": 3, "disagree": 0}, "mean_difference": 0.0167, "mean_absolute_difference_as_percent_of_the_mean_size": 4.1, "mean_absolute_difference_in_changes_between_members_as_percent_of_their_mean_size": 4.3}}}, {"quantity": "the threshold at 0 K of dissociative ionisation, in eV", "methods_and_checks": ["A threshold is the least energy that an electron has to bring for the parts at rest, with no barrier or resonance calculated, and a negative one means that the step gives out energy. Single points in PySCF, in a triple-zeta basis with diffuse functions (quadruple zeta for CCSD(T)), on ωB97X-D3(BJ) structures, with a shared spin–orbit shift and, unless the value is vertical, zero-point energy. A member may never have been made. Each ion has the lowest form that any start reached. Other isomers weren't searched for, and may lie lower. The check that follows covers only the members that are marked as within it. On 16 measured thresholds of dissociative ionisation (of halomethanes, three hydrides and three carbonyls), ωB97M-V is off by a mean of 0.25 eV (2.1%), which passes the limit of 3% that was set beforehand, as do its trends."], "members": [{"member": "e⁻ + SnI2 → SnI⁺ + I + 2 e⁻", "ωB97M-V": 9.54, "PBE0-D3(BJ)": 9.71, "r²SCAN-D4": 9.73, "B2GP-PLYP-D3(BJ)": 9.64, "CCSD(T)": 9.54}, {"member": "e⁻ + SnMeI2 → SnMeI⁺ + I + 2 e⁻", "ωB97M-V": 9.62, "PBE0-D3(BJ)": 9.7, "r²SCAN-D4": 9.7, "B2GP-PLYP-D3(BJ)": 9.66, "CCSD(T)": 9.64}, {"member": "e⁻ + SnMe2I2 → SnMe2I⁺ + I + 2 e⁻", "ωB97M-V": 9.55, "PBE0-D3(BJ)": 9.61, "r²SCAN-D4": 9.61, "B2GP-PLYP-D3(BJ)": 9.61, "CCSD(T)": 9.59}], "agreement": {"margin": 0.05, "all methods": {"on_each_member's_sign": {"agree": 3, "disagree": 0}, "on_each_pair's_order": {"agree": 0, "disagree": 0, "too_close_to_tell": 3}}, "PBE0-D3(BJ) against ωB97M-V": {"on_each_member's_sign": {"agree": 3, "disagree": 0}, "on_each_pair's_order": {"agree": 1, "disagree": 0, "too_close_to_tell": 2}, "mean_difference": 0.103, "mean_absolute_difference_as_percent_of_the_mean_size": 1.1, "mean_absolute_difference_in_changes_between_members_as_percent_of_their_mean_size": 137.5}, "r²SCAN-D4 against ωB97M-V": {"on_each_member's_sign": {"agree": 3, "disagree": 0}, "on_each_pair's_order": {"agree": 1, "disagree": 0, "too_close_to_tell": 2}, "mean_difference": 0.11, "mean_absolute_difference_as_percent_of_the_mean_size": 1.1, "mean_absolute_difference_in_changes_between_members_as_percent_of_their_mean_size": 162.5}, "B2GP-PLYP-D3(BJ) against ωB97M-V": {"on_each_member's_sign": {"agree": 3, "disagree": 0}, "on_each_pair's_order": {"agree": 0, "disagree": 0, "too_close_to_tell": 3}, "mean_difference": 0.0667, "mean_absolute_difference_as_percent_of_the_mean_size": 0.7, "mean_absolute_difference_in_changes_between_members_as_percent_of_their_mean_size": 75.0}, "CCSD(T) against ωB97M-V": {"on_each_member's_sign": {"agree": 3, "disagree": 0}, "on_each_pair's_order": {"agree": 1, "disagree": 0, "too_close_to_tell": 2}, "mean_difference": 0.02, "mean_absolute_difference_as_percent_of_the_mean_size": 0.2, "mean_absolute_difference_in_changes_between_members_as_percent_of_their_mean_size": 50.0}}}, {"quantity": "the threshold at 0 K of dissociative attachment, with the electron on what remains, in eV", "methods_and_checks": ["A threshold is the least energy that an electron has to bring for the parts at rest, with no barrier or resonance calculated, and a negative one means that the step gives out energy. Single points in PySCF, in a triple-zeta basis with diffuse functions (quadruple zeta for CCSD(T)), on ωB97X-D3(BJ) structures, with a shared spin–orbit shift and, unless the value is vertical, zero-point energy. A member may never have been made. Each ion has the lowest form that any start reached. Other isomers weren't searched for, and may lie lower. Thresholds of attachment aren't checked against measurements."], "members": [{"member": "e⁻ + SnI2 → SnI⁻ + I", "ωB97M-V": 1.04, "PBE0-D3(BJ)": 1.16, "r²SCAN-D4": 1.08, "B2GP-PLYP-D3(BJ)": 1.26, "CCSD(T)": 1.03}, {"member": "e⁻ + SnMeI2 → SnMeI⁻ + I", "ωB97M-V": -0.04, "PBE0-D3(BJ)": 0.16, "r²SCAN-D4": 0.14, "B2GP-PLYP-D3(BJ)": 0.11, "CCSD(T)": -0.05}, {"member": "e⁻ + SnMe2I2 → SnMe2I⁻ + I", "ωB97M-V": 0.28, "PBE0-D3(BJ)": 0.47, "r²SCAN-D4": 0.39, "B2GP-PLYP-D3(BJ)": 0.41, "CCSD(T)": 0.28}], "agreement": {"margin": 0.05, "all methods": {"on_each_member's_sign": {"agree": 2, "disagree": 0, "too_close_to_tell": 1}, "on_each_pair's_order": {"agree": 3, "disagree": 0}}, "PBE0-D3(BJ) against ωB97M-V": {"on_each_member's_sign": {"agree": 2, "disagree": 0, "too_close_to_tell": 1}, "on_each_pair's_order": {"agree": 3, "disagree": 0}, "mean_difference": 0.17, "mean_absolute_difference_as_percent_of_the_mean_size": 37.5, "mean_absolute_difference_in_changes_between_members_as_percent_of_their_mean_size": 7.4}, "r²SCAN-D4 against ωB97M-V": {"on_each_member's_sign": {"agree": 2, "disagree": 0, "too_close_to_tell": 1}, "on_each_pair's_order": {"agree": 3, "disagree": 0}, "mean_difference": 0.11, "mean_absolute_difference_as_percent_of_the_mean_size": 24.3, "mean_absolute_difference_in_changes_between_members_as_percent_of_their_mean_size": 13.0}, "B2GP-PLYP-D3(BJ) against ωB97M-V": {"on_each_member's_sign": {"agree": 2, "disagree": 0, "too_close_to_tell": 1}, "on_each_pair's_order": {"agree": 3, "disagree": 0}, "mean_difference": 0.167, "mean_absolute_difference_as_percent_of_the_mean_size": 36.8, "mean_absolute_difference_in_changes_between_members_as_percent_of_their_mean_size": 8.3}, "CCSD(T) against ωB97M-V": {"on_each_member's_sign": {"agree": 2, "disagree": 0, "too_close_to_tell": 1}, "on_each_pair's_order": {"agree": 3, "disagree": 0}, "mean_difference": -0.00667, "mean_absolute_difference_as_percent_of_the_mean_size": 1.5, "mean_absolute_difference_in_changes_between_members_as_percent_of_their_mean_size": 0.9}}}]}